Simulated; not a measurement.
{"formula": "BaMgTe2", "space_group": "Pnma", "property": "point defect", "of": {"defect": "interstitial Ba"}, "method": {"name": "DD-RSH-CAM supercell at one k-point, with the atoms held where r²SCAN+rVV10 left them after a search in PBEsol, and corrected for its size", "program": "VASP 6.6.1, with our DFT code for the band gap and the permittivities, and pydefect 0.10.1 for the correction"}, "notes": ["Charges from +2 to 0 were calculated, in a supercell of 64 atoms whose images lie 12.2 Å apart. There, at one mean-value k-point, away from Γ, VASP relaxed eight defect structures with PBEsol, and then, with r²SCAN+rVV10, the best at each charge that the defect held. A relaxation stops, often at its first step in the second functional, once it is predicted to gain under 4 meV more in the first or 8 meV in the second, and that gain is counted. One that runs out of steps may have up to 50 meV left. The size correction (after Kumagai and Oba) uses a static permittivity of 11 to 25 by axis.", "Only its likeliest places were calculated, so a lower one may have been missed. Only the nearest neighbours are listed, so longer bonds may be left out.", "The remaining notes are on the crystal's structure and ground state.", "The gap in r²SCAN+rVV10 is typically 20 to 30% too narrow, by our tests.", "With spin–orbit coupling a gap in r²SCAN+rVV10 is usually too narrow, so it needn't be nearer the real one than the gap without."], "caution": "Some of these results are doubtful; see the notes after them.", "structure": {"cell": {"a": 8.009, "b": 4.632, "c": 14.987}, "sites": [["Ba", "4c", 0.1248, 0.25, 0.1408], ["Mg", "4c", 0.4112, 0.25, 0.8927], ["Te", "4c", 0.1259, 0.25, 0.7535], ["Te", "4c", 0.2201, 0.25, 0.4765]], "relaxed_in": "r²SCAN+rVV10", "starting_structure": "a calculated one from the Alexandria database"}, "values": {"host_band_gap_eV": 2.27, "stable_charges": [2, 1, 0], "further_charges_may_be_stable": true, "transition_levels": [{"charges": "+2/+1", "above_valence_band_eV": 2.2, "below_conduction_band_eV": 0.07}, {"charges": "+1/0", "above_valence_band_eV": null, "below_conduction_band_eV": null}]}, "ground_state": {"method": "r²SCAN+rVV10", "program": "our DFT code", "energy_above_hull_meV_per_atom": 37, "magnetic_order": "none"}, "notes_on_the_results": {"notes": ["VASP then ran DD-RSH-CAM on three of the defect's structures and on the perfect cell, with the atoms held. Those are the states that were stable in r²SCAN or might become so, and the hybrid hasn't tested any other charge. The valence-band top is the perfect cell's highest level, moved by r²SCAN's step from its k-point to the true top, and the gap of 2.3 eV is DD-RSH-CAM's by our DFT code. These values leave out spin–orbit coupling, which narrows the ground state's gap by 0.12 eV. DD-RSH-CAM's share of exact exchange falls from 100% at short range to 16% at long range, which is the inverse of the crystal's electronic permittivity, and is half way between at 0.4 Å.", "A carrier that is widely spread in r²SCAN isn't shown to be localised in the hybrid. In so small a cell its exchange with itself and the size correction then make its level too deep, so that isn't settled.", "As the Fermi level rises through the gap, the defect's charge goes from +2 to +1, then 0. (+2/+1) lies 2.20 eV above the valence-band top and 0.07 eV below the conduction-band bottom. (+1/0) isn't settled, and came out 2.26 eV above the valence-band top and 0.01 eV below the conduction-band bottom. No negative state was found to be stable in the gap.", "Counting from the valence-band top, the study from r²SCAN+rVV10's energies, in HSE06's gap of 1.9 eV, has (+2/+1) at 1.88 eV; (+1/0) not settled. That puts (+2/+1) 0.07 eV below HSE06's conduction-band bottom.", "At a charge of +2, it has 5 Te at 3.09 to 3.28 Å, 1 Ba at 3.30 Å and 2 Mg at 3.42 Å, and one Ba atom has moved 0.9 Å away from it. At a charge of +1, with one unpaired electron and 52% of the atoms' spin on two Ba, it has 5 Te at 3.15 to 3.34 Å, 1 Ba at 3.23 Å and 2 Mg at 3.29 to 3.39 Å, and one Ba atom has moved 1.3 Å away from it. At a charge of 0, it has 1 Ba at 3.16 Å, 5 Te at 3.18 to 3.34 Å and 2 Mg at 3.28 to 3.33 Å, and one Ba atom has moved 1.2 Å away from it.", "At a charge of +2 at least one starting structure didn't settle, or rearranged the whole cell, and is left out. No run was made at a negative charge, since the search stops where PBEsol shows no level of the defect's own for more electrons, so such a state isn't ruled out. Not every starting structure settled in the search for a distortion that traps an electron at a charge of +2, so a lower state at a charge of +1 may have been missed."], "on_the_method": {"known_error": "This sort of defect wasn't checked systematically, but donors' levels deeper than 0.1 eV were 0.4 eV from measured ones on average, and anion vacancies' 0.2 eV."}}, "run_times": {"this_property": ["Our DFT code, r²SCAN DFPT permittivity and Born charges with their ground state (16 atoms, 30 k-points, further k-points of its own for the field's response): 3.6 min on 4 vCPUs (AMD EPYC 9R45).", "Our DFT code, RPA@r²SCAN dielectric matrix at one q-point with its ground state (16 atoms, 2 k-points, 2,320 empty bands, 100 eV screening cutoff): 2.4 min on 16 vCPUs (Intel Xeon).", "Our DFT code, DD-RSH-CAM single point (16 atoms, 30 k-points): 2.6 min on 32 vCPUs (Intel Xeon).", "Our DFT code, r²SCAN single point, 2 runs (16 atoms): 25 s (24 k-points) and 34 s (72 k-points) on 4 vCPUs (Intel Xeon).", "Our DFT code, r²SCAN single point with band energies (16 atoms, 24 k-points, bands at 86 k-points): 40 s on 4 vCPUs (Intel Xeon 6975P-C).", "Our DFT code, r²SCAN single point with band energies (16 atoms, 24 k-points, bands at 7 k-points): 5 s on 16 vCPUs (AMD EPYC).", "Our DFT code, HSE06 single point (16 atoms, 30 k-points): 90 s on 32 vCPUs (AMD EPYC).", "Our DFT code, r²SCAN single point with band energies (16 atoms, 32 k-points, bands at 4 k-points): 21 s on 4 vCPUs (AMD EPYC).", "Our DFT code, r²SCAN DFPT Γ-point phonons, permittivity and Born charges with their ground state (16 atoms, 30 k-points, further k-points of its own for the field's response): 86 s on 16 vCPUs (AMD EPYC).", "pydefect, finite-size charge corrections, 14 runs: 2 to 7 s each on 4 vCPUs, summing to 44 s.", "Its runs, timed or not, include those on the perfect crystal, and the semilocal search for the defect's structures."]}}